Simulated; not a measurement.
{"fragment": "CO2", "formula": "CO2", "covered_by": "CO*, 10 in the cell, or 9.9 a nm²", "face": "Rh(111)", "about": "Part of a network of reactions for the thermal atomic layer deposition of Rh on itself. The slab was cut from the crystal at rev-vdW-DF2's lattice (a = 3.811 Å), and is 6.6 Å thick, with its lowest 50% of atoms held. In rev-vdW-DF2's tests of this slab with Cl, CO and an adatom, a finer k-mesh than the energies' moved an energy of adsorption by up to 0.01 eV (0.6%), a wider cell (where the site was the same) by 0.04 eV (2.1%), and more held layers by 0.06 eV (3.0%), where the percentages are of those energies' mean size. The clean slab has no moment in rev-vdW-DF2, but r²SCAN+rVV10 has a magnetic state that is 3 meV an atom lower, which isn't used.", "method": "Plane-wave PAW DFT in our DFT code. rev-vdW-DF2 made the structures and vibrations, from starts that learned potentials proposed, and r²SCAN+rVV10, optB88-vdW and RPBE are single points on those structures. optB88-vdW is close kin to rev-vdW-DF2, so their agreement shows little. RPBE has no dispersion, so it binds large fragments too weakly, to the slab and to each other. A star marks what is adsorbed. Energies are electronic, with no zero-point energy unless they say so. PET-MAD ran with D3 dispersion. The slab is Rh64, with its lowest 32 atoms held, in a cell of 1.01 nm² by 25 Å, with a dipole correction. Its k-mesh is 2×2 shifted for structures and 3×3 shifted for energies, which are extrapolated from a Gaussian smearing of 0.2 eV. Each energy had a search for lower electronic states. rev-vdW-DF2's also tested for a magnet, and the other methods have spin only where it found one. In a bond or a structure the slab's atoms are marked (s) and the layer's (l), and z is from the slab's highest atom under the layer alone. Atoms count as bonded within 1.22 times the sum of their covalent radii plus 0.1 Å, and hollows of different stacking aren't told apart. Wavenumbers are with the slab held still, so by the reduced mass the stretch of a bond to one of its atoms is too low, by up to about half where that atom is much the lighter. The layer is held still too, so the stretch of a heavy atom's bond to one of its light atoms can be several times too low. The layer's copies are spectators, and whatever the equation names is added to them. Every structure has that same count, which stay whole on the slab but are arranged anew, and its energy is taken against the layer alone, as its own search arranged it, which needn't be the lowest way. What is added can squeeze the spectators into the rest of a small cell, which can cost more than on a wide face at this coverage. Only a metal atom that is added, bare or in a complex, may bond to spectators, and not if one of its ligands is their like. Any other bond to one counts as another species, and so as another step. Whether such a layer would form, or last at a process's temperature, isn't tested here.", "the_layer_alone_in_rev-vdW-DF2": {"copies_by_their_bonds": {"C to 3 Rh": 6, "C to 2 Rh": 2, "C to 1 Rh": 2}}, "known_errors": ["Against 9 binding energies of H, O and small molecules on Ru, Rh and Ir, derived from measurements, the mean absolute error was 0.33 eV (29% of the mean size) in rev-vdW-DF2, 0.49 (43%) in r²SCAN+rVV10, 0.33 (29%) in optB88-vdW and 0.29 (25%) in RPBE. In rev-vdW-DF2, all of them were too strong. RPBE's error is mostly that of NH₃ and two alkanes, which it binds too weakly or not at all. In rev-vdW-DF2, 7 differences between them of over 0.2 eV (0.61 on average) were 25% off, and 100% had the right sign. So rev-vdW-DF2 missed our pass mark (0.2 eV and 25%, with differences under 50% off and 85% right in sign). Trends between faces are barely tested. No measured case had a halogen, a precursor or a large ligand, or was on Mo or a compound.", "That check is of clean faces. Among spectators only two values were checked, water's binding among O on Ru and CO's barrier to burning among O on Rh (with 0.44 of a layer, against the measured 0.5), and the mean absolute error was 0.18 eV (20% of the mean size) in rev-vdW-DF2, 0.33 (37%) in r²SCAN+rVV10, 0.18 (21%) in optB88-vdW and 0.27 (30%) in RPBE. These are too few for a pass.", "A lower arrangement may exist. A fragment that is no step's reactant has seldom had such a start.", "Of 161 random states and tops on covered faces, a search twice as long from another seed found one lower by over 0.1 eV for 29 (18%), by 1.12 eV at most, and only a higher one for 25. It found one for 1 of the 2 that had none.", "In 14 random cases with no spin in the narrower cells, VASP's r²SCAN+rVV10 gave the saddles' heights over their two ends within 0.008 eV of this program's on average (1.0% of their mean size), and 0.04 eV at worst."], "search": "The learned potential PET-MAD relaxed 72 starts, and then 32 changes to the lowest. Another learned potential relaxed the lowest again. DFT relaxed 5 of the proposed structures.", "reaction": "CO2(g) → CO2*", "its_energy_eV": {"covered": {"rev-vdW-DF2": -0.25, "r²SCAN+rVV10": -0.43, "optB88-vdW": -0.36, "RPBE": 0.43, "range": "0.86 eV, 234% of their mean size (0.18 eV without RPBE)", "signs": "differ, but only by RPBE's"}, "clean": {"rev-vdW-DF2": -0.17, "r²SCAN+rVV10": -0.27, "optB88-vdW": -0.23, "RPBE": 0.11}}, "rise_from_the_clean_face_eV": {"rev-vdW-DF2": -0.07, "r²SCAN+rVV10": -0.16, "optB88-vdW": -0.13, "RPBE": 0.32, "range": "0.48 eV, 282% of their mean size (0.09 eV without RPBE)", "signs": "differ, but only by RPBE's"}, "in_rev-vdW-DF2": {"bonded": "no bond to the slab", "bonded_on_the_clean_face": "no bond to the slab", "bonds_to_the_slab_Å": "none, and the nearest contact is 2.64 Å", "own_bonds_Å": {"O1–C2": 1.16, "C2–O3": 1.18}, "bader_charge_e": 0.0, "bader_charges_e": {"O1": -1.05, "C2": 2.2, "O3": -1.15}, "work_function_eV": {"the_layer_alone": 7.07, "with_it": 6.97}, "wavenumbers_cm-1": "18 26 63 124 129 614 614 1323 2359", "to_the_nearest_spectators_Å": ["O3–O(l) 3.06", "O3–O(l) 3.06", "C2–O(l) 3.10"], "structure_Å": "O1 0.00 0.00 4.70; C2 -0.15 0.16 3.56; O3 -0.31 0.33 2.41; O(l) -0.30 3.39 2.54; O(l) -2.95 -1.22 2.53; O(l) 2.40 -1.24 2.48"}, "run_times": ["a search for a fragment's layers with the learned potential PET-MAD (104 atoms): 1,546 s on 16 vCPUs (AMD EPYC).", "anneals by molecular dynamics, and relaxations with a learned potential, and not DFT (84 atoms): 80 s on one shared H100.", "relaxations with a learned potential, and not DFT, 2 runs (84 to 87 atoms): 2 s each on one shared H100.", "rev-vdW-DF2 relaxation of a slab in our DFT code, 9 runs (84 to 87 atoms): 51 to 331 s each on 16 vCPUs (AMD EPYC, Intel Xeon).", "rev-vdW-DF2 single point on a slab in our DFT code, with a search for lower electronic states, 3 runs (84 to 87 atoms): 80 to 1,078 s each on 16 vCPUs (AMD EPYC, Intel Xeon).", "a search for a fragment's poses with the learned potential PET-MAD (67 atoms): 192 s on 16 vCPUs (AMD EPYC).", "a search for a fragment's poses among spectators with the learned potential PET-MAD (87 atoms): 492 s on 16 vCPUs (AMD EPYC).", "r²SCAN+rVV10 single point on a slab in our DFT code, with a search for lower electronic states, 2 runs (84 to 87 atoms): 171 to 510 s each on 16 vCPUs (AMD EPYC, Intel Xeon).", "optB88-vdW single point on a slab in our DFT code, with a search for lower electronic states, 2 runs (84 to 87 atoms): 48 to 63 s each on 16 vCPUs (AMD EPYC).", "RPBE single point on a slab in our DFT code, with a search for lower electronic states, 2 runs (84 to 87 atoms): 43 to 57 s each on 16 vCPUs (AMD EPYC).", "rev-vdW-DF2 force constants of an adsorbate by finite differences in our DFT code (87 atoms): 484 s on 16 vCPUs (AMD EPYC)."]}